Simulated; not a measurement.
{"formula": "AuSn4Sb2", "space_group": "C2/m", "property": "Mössbauer parameters", "of": {"nucleus": "197Au"}, "method": {"name": "r²SCAN+rVV10", "program": "dft", "known_error": "Those of linear gold(I) were 11 to 38% too small, and those of square-planar gold(III) up to 1.9 mm/s off, most of all where the measured one is near zero."}, "notes": ["Spin–orbit coupling is left out, which can move the gradients at and beside Au, Sn and Sb. In our tests it moved some heavy elements' by next to nothing, and Bi's in Bi₂Se₃ by over half.", "The line was fitted to shifts from −1.47 to +2.45 mm/s, so one outside that range may be further off."], "structure": {"cell": {"a": 12.803, "b": 4.219, "c": 7.89, "beta": 109.79}, "sites": [["Au", "2a", 0, 0, 0], ["Sn", "4i", 0.1255, 0, 0.3468], ["Sn", "4i", 0.3513, 0, 0.0248], ["Sb", "4i", 0.3622, 0, 0.4026]], "relaxed_in": "r²SCAN+rVV10", "starting_structure": "a calculated one from the Alexandria database"}, "values": {"sites": {"Au": {"isomer_shift_mm_per_s": null, "quadrupole_splitting_mm_per_s": -1.2, "Vzz_1e21_V_per_m2": -10.9, "asymmetry": 0.47, "Vzz_axis": "towards a neighbouring Sn"}}}, "ground_state": {"method": "r²SCAN+rVV10", "program": "dft", "energy_above_hull_meV_per_atom": 98, "magnetic_order": "none"}, "notes_on_the_results": {"notes": ["The parameters are for atoms at rest. Velocities are for the γ ray of 77.3 keV. The splitting has the sign of eQVzz, for the ground level's tabulated quadrupole moment Q of +547 mb (Stone, IAEA, INDC(NDS)-0833, 2021).", "At Au the isomer shift comes out as +3.41 mm/s.", "By Löwdin's projections in the DFT code, Au's d orbitals hold 9.58 electrons, and dxy + dx²−y² − (dxz + dyz)/2 − dz² is +0.06, with z along the axis of Vzz. These counts move charge from anions to cations, so they compare only between sites with like neighbours, and to about 0.03 electron. A positive imbalance makes Vzz more positive, but uneven p orbitals, which aren't counted, often outweigh it.", "The isomer shift is against a source in Pt, from the density at the nucleus by a straight line that is fitted to the measured shifts of 12 sites. It misses those by nearly a fifth of their range, so the shift isn't given as a value."]}, "run_times": {"this_property": ["r²SCAN+rVV10 single point with electric field gradients (7 atoms, 2,112 k-points): 70 s on 16 vCPUs (Intel Xeon).", "r²SCAN+rVV10 single point with electric field gradients on a coarser k-mesh as a check (7 atoms, 972 k-points): 49 s on 4 vCPUs (Intel Xeon).", "r²SCAN+rVV10 single point (7 atoms, 525 k-points): 16 s on 16 vCPUs (AMD EPYC).", "Together these used 26 vCPU-minutes."]}}